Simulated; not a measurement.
{"formula": "KAg2FeV2O8", "space_group": "P-3", "property": "altermagnetism and spin splitting", "method": {"name": "r²SCAN+U (U = 2.5 eV on Fe and 1 eV on V)", "program": "dft", "known_error": "Its classing of a given order agreed with a second analysis for all 137 antiferromagnets in our tests, so it is as sure as the calculated order and structure."}, "notes": ["These values belong to the calculated collinear order, which may well not be the real one, and another order would have others.", "The remaining notes are on the crystal's structure and ground state.", "In our tests on oxides, the gap in r²SCAN with a U missed measured ones by 0.5 eV on average, and was about as often too wide as too narrow.", "r²SCAN+U can choose the wrong magnetic order, or give one to a crystal that really has none."], "values": {"is_altermagnet": false, "largest_spin_moment_within_a_sphere_μB": 4.03}, "measured": ["Measured: ordered moment 3 μB (for Fe, 1.5 K, neutron powder diffraction)."], "structure": {"cell": {"a": 5.471, "c": 7.291}, "sites": [["K", "1a", 0, 0, 0], ["Ag", "2d", "1/3", "2/3", 0.2806], ["Fe", "1b", 0, 0, 0.5], ["V", "2d", "1/3", "2/3", 0.7365], ["O", "2d", "1/3", "2/3", 0.9629], ["O", "6g", 0.0824, 0.3308, 0.6614]], "relaxed_in": "r²SCAN+U (U = 2.5 eV on Fe and 1 eV on V)", "starting_structure": "a calculated one from the Materials Project"}, "ground_state": {"method": "r²SCAN+U", "program": "dft", "energy_above_hull_meV_per_atom": 0, "magnetic_order": "antiferromagnetic"}, "notes_on_the_results": {"notes": ["In the calculated order, spins are opposed in 2/3 of the Fe–Fe pairs at 5.47 Å and in all at 7.29 Å. The real crystal's pattern can be another.", "It isn't an altermagnet, since a translation takes one spin's atoms to the other's, which makes the two spins' bands the same at every k-point. None of the orders that were searched is one."]}}